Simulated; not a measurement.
{"formula": "Dy2AuAl6Si4", "space_group": "R-3m", "property": "optical response and colour of a metal", "method": {"name": "r²SCAN", "program": "our DFT code", "known_error": "In our tests on 21 metals, its reflectance near 633 nm missed the measured one by 4 percentage points in the median, but by 19 to 28 in copper, TiN and AuAl₂, and in an earlier test by 38 in VN."}, "notes": ["The spectrum is that of independent particles, without local fields or spin–orbit coupling. The free electrons' damping isn't calculated, but taken as 0.1 eV. The transitions between bands are smeared by 0.1 eV, and their lifetimes, which would smooth peaks and dips, are left out.", "A reflectance is a flat surface's at normal incidence, and the colour is that of its mirror reflection in daylight. They and ε are means over polarisations. The film is free-standing and has that mean ε, and the sunlight is AM1.5G. The sphere is far smaller than the wavelength, and a value for a range is a mean over photon energy. The dip is the lowest clear local minimum from 390 to 750 nm, and its place is only rough.", "The 4f electrons of Dy are held in the core, so every transition from or to them is missing.", "The lowest plasmon is taken as the first energy at which ε₁ rises through zero with an ε₂ under 2, or under 5 if that zero is sharp. The strongest peak of energy loss can lie far higher. Over 8 eV ε₁ often grazes zero, so the plasmon can be many eV wide, and another zero could have counted. Its energy hasn't been tested against measurement.", "The remaining notes are on the crystal's structure and ground state.", "Dy is calculated as trivalent, with its 4f electrons held in the core, so their moment and levels are left out. Its PAW file is pslibrary's, regenerated with an added f projector that was set by agreement with VASP.", "The ground state's values with spin–orbit coupling are our DFT code's without it, plus the changes that VASP finds in r²SCAN, since our DFT code can't add it with our PAW files that hold 4f electrons in the core."], "values": {"unscreened_plasma_energy_of_free_electrons_eV": 4.18, "least_unscreened_plasma_energy_over_polarisations_eV": 1.42, "polarisation_of_plasmon_and_onset": "across c", "lowest_plasmon_eV": 15.72, "interband_onset_eV": null, "reflectance_percent": {"450 nm": 48, "550 nm": 49, "633 nm": 51, "650 nm": 51}, "permittivity_at_633_nm": {"ε1": 7.5, "ε2": 22}, "dip_in_reflectance": {"wavelength_nm": 480, "reflectance_percent": 47}, "interband_ε2": {"0.5 eV": 18, "0.75 eV": 20, "1 eV": 15, "1.25 eV": 13, "1.5 eV": 17, "2 eV": 21, "3 eV": 17, "5 eV": 10}, "colour_CIELAB": {"L*": 76, "a*": 2, "b*": 2, "C*": 3}, "sunlight_absorbed_by_an_opaque_piece_percent": 48, "daylight_through_a_10_nm_film_percent": 23, "width_of_hyperbolic_range_eV": 0.48, "absorption_of_a_small_sphere_in_water_um2_per_um3": {"400 to 700 nm": 12, "700 to 1350 nm": 6.2}, "mean_interband_ε2_from_800_to_2500_nm": 16}, "structure": {"cell": {"a": 4.179, "c": 50.357}, "sites": [["Dy", "6c", 0, 0, 0.4343], ["Au", "3a", 0, 0, 0], ["Al", "6c", 0, 0, 0.0516], ["Al", "6c", 0, 0, 0.1852], ["Al", "6c", 0, 0, 0.317], ["Si", "6c", 0, 0, 0.1352], ["Si", "6c", 0, 0, 0.2661]], "relaxed_in": "r²SCAN", "starting_structure": "a measured one from the Crystallography Open Database"}, "ground_state": {"method": "r²SCAN", "program": "our DFT code", "energy_above_hull_meV_per_atom": 0, "magnetic_order_without_4f_moments": "none"}, "notes_on_the_results": {"notes": ["The free electrons' plasma energy is 4.18 eV (5.0 across c and 1.4 along c). The plasmon is given for light polarised across c, where the crystal conducts best. That polarisation's ε₁ first rises through zero at 1.22 eV, but with an ε₂ of 10 that is too damped to count as a plasmon. The lowest zero that is sharp, or has little loss, is the plasmon at 15.72 eV.", "Up to 8 eV, the mean ε₂ of the transitions between bands has local peaks of 22 at 1.9 eV and 20 at 4.0 eV. For light polarised across c, the ε₂ of the transitions between bands is already over 1 at 0.3 eV, the lowest energy that is looked at, so no onset is given. A clear window, in which it stays under 1 just above the plasmon, is looked for only where the plasmon lies under 5 eV.", "Between 0.5 and 5 eV, a small sphere of it in water absorbs with its most prominent peak at 1.17 eV, where its cross-section for each volume is 8.8 μm² per μm³ and ε is −2.7 + 10i for the polarisation that absorbs most. By 5 eV that cross-section has risen further, to 42. The sphere's plasmon needs ε₁ near −3.5 and a small ε₂.", "From 0.42 eV to 0.90 eV the crystal is hyperbolic: ε₁ is negative for one polarisation and positive for another, and in both larger in size than ε₂. The loss matters least at 0.63 eV, where ε is −41 + 31i across c and 24 + 18i along c. Its lower end is set by the positive ε₁, and just beyond it ε is 18 + 18i along c. Its upper end is set by the negative ε₁, and just beyond it ε is −18 + 18i across c."]}, "run_times": {"this_property": ["Our DFT code, r²SCAN single point with independent-particle optics (13 atoms, 256 k-points, 84 empty bands): 10 min on 4 vCPUs (AMD EPYC)."]}}